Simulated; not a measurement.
{"formula": "C15H15AsMoO3Si", "space_group": "P-1", "property": "relaxed structure and formation energy", "method": {"name": "r²SCAN+rVV10", "program": "dft", "known_error": "On molecular and organic crystals with hydrogen in our tests, none with a Hubbard U, it put 14 formation energies 0.1 eV per atom below their measured enthalpies, and made volumes 5% too small, on average. Its competing phases and elements may have used any of our builds. Put on one zero, their energies agreed within 0.13 meV per atom in nine of ten, but about one magnetic run in fifty ended in another state."}, "notes": ["The hull is built from a list of measured and predicted phases of these elements, in the same method. Most of those were relaxed by a learned potential and then loosely by DFT, which in a few left the potential's cell as it was.", "In our tests the cohesive energies of 22 transition metals missed by 0.4 eV per atom on average, and a compound carries its elements' errors in proportion.", "The formation energy leaves out zero-point energy, which matters with so much hydrogen.", "The cohesive energy is relative to free atoms, and not to free molecules.", "An organic compound can lie far above the hull and still keep, since its bonds change only over high barriers.", "The groups are judged by their atoms' distances, and leave out bonds to metals.", "A label such as H1 counts that element's sites, in the structure's order.", "Our list of phases has no other structure of this formula, so none was compared.", "In a crystal of molecules, the gap in r²SCAN+rVV10 was typically 35 to 45% narrower than by G₀W₀ in our tests."], "structure": {"cell": {"a": 6.896, "b": 10.624, "c": 11.286, "alpha": 70.33, "beta": 87.66, "gamma": 83.22}, "sites": [["Mo", "2i", 0.0204, 0.1743, 0.2726], ["H", "2i", 0.0686, 0.4609, 0.7273], ["H", "2i", 0.0684, 0.6119, 0.1358], ["H", "2i", 0.0638, 0.6751, 0.2625], ["H", "2i", 0.1523, 0.3632, 0.5241], ["H", "2i", 0.1972, 0.2111, 0.9034], ["H", "2i", 0.2262, 0.9806, 0.8978], ["H", "2i", 0.2756, 0.5042, 0.5106], ["H", "2i", 0.3068, 0.7867, 0.0914], ["H", "2i", 0.3548, 0.8235, 0.2927], ["H", "2i", 0.3578, 0.1728, 0.4497], ["H", "2i", 0.365, 0.9634, 0.4132], ["H", "2i", 0.4107, 0.3477, 0.5263], ["H", "2i", 0.3592, 0.5364, 0.7274], ["H", "2i", 0.4652, 0.374, 0.7358], ["H", "2i", 0.4902, 0.4337, 0.8629], ["Si", "2i", 0.2848, 0.4632, 0.3089], ["C", "2i", 0.0666, 0.5833, 0.2384], ["C", "2i", 0.1135, 0.9897, 0.6733], ["C", "2i", 0.1256, 0.7699, 0.6002], ["C", "2i", 0.1942, 0.7388, 0.8453], ["C", "2i", 0.2315, 0.1264, 0.9887], ["C", "2i", 0.2478, -0.0023, 0.9854], ["C", "2i", 0.263, 0.1515, 0.1015], ["C", "2i", 0.2804, 0.4142, 0.4838], ["C", "2i", 0.2844, 0.3077, 0.2636], ["C", "2i", 0.2934, 0.8877, 0.0955], ["C", "2i", 0.3091, 0.0395, 0.2136], ["C", "2i", 0.3218, 0.9077, 0.2069], ["C", "2i", 0.3347, 0.0551, 0.3338], ["C", "2i", 0.3329, 0.1782, 0.3537], ["C", "2i", 0.4865, 0.4625, 0.7604], ["As", "2i", 0.2289, 0.3367, 0.0944], ["O", "2i", 0.1925, 0.0857, 0.6474], ["O", "2i", 0.2149, 0.7387, 0.5225], ["O", "2i", 0.3136, 0.6865, 0.921]], "relaxed_in": "r²SCAN+rVV10", "before_relaxation": {"source": "a measured one from the Crystallography Open Database", "space_group": "P-1", "cell": {"a": 7.016, "b": 10.838, "c": 11.494, "alpha": 70.01, "beta": 87.43, "gamma": 83.7}, "sites": [["Mo", "2i", 0.0264, 0.1763, 0.2686], ["H", "2i", 0.043, 0.461, 0.737], ["H", "2i", 0.066, 0.6, 0.148], ["H", "2i", 0.07, 0.65, 0.258], ["H", "2i", 0.17, 0.366, 0.516], ["H", "2i", 0.202, 0.207, 0.916], ["H", "2i", 0.233, 0.995, 0.914], ["H", "2i", 0.27, 0.488, 0.5], ["H", "2i", 0.3, 0.812, 0.088], ["H", "2i", 0.337, 0.841, 0.277], ["H", "2i", 0.349, 0.1733, 0.43], ["H", "2i", 0.354, 0.984, 0.399], ["H", "2i", 0.388, 0.358, 0.515], ["H", "2i", 0.388, 0.519, 0.733], ["H", "2i", 0.477, 0.389, 0.738], ["H", "2i", 0.494, 0.439, 0.841], ["Si", "2i", 0.2812, 0.4591, 0.3078], ["C", "2i", 0.0661, 0.5746, 0.2391], ["C", "2i", 0.1102, 0.9861, 0.675], ["C", "2i", 0.1212, 0.7674, 0.607], ["C", "2i", 0.1866, 0.74, 0.8484], ["C", "2i", 0.2317, 0.1323, 0.99], ["C", "2i", 0.245, 0.007, 0.9862], ["C", "2i", 0.2626, 0.1556, 0.1021], ["C", "2i", 0.2767, 0.4107, 0.4797], ["C", "2i", 0.2838, 0.3067, 0.2628], ["C", "2i", 0.2871, 0.8973, 0.0946], ["C", "2i", 0.3037, 0.0446, 0.2121], ["C", "2i", 0.3134, 0.9151, 0.2045], ["C", "2i", 0.3281, 0.0582, 0.3313], ["C", "2i", 0.3286, 0.1782, 0.3516], ["C", "2i", 0.4959, 0.4624, 0.7591], ["As", "2i", 0.2325, 0.3368, 0.0957], ["O", "2i", 0.1912, 0.0787, 0.6468], ["O", "2i", 0.2102, 0.7365, 0.5321], ["O", "2i", 0.3051, 0.6909, 0.9211]]}}, "values": {"formation_energy_eV_per_atom": -0.174, "energy_above_hull_meV_per_atom": 317, "cohesive_energy_eV_per_atom": 4.98, "band_gap_eV": 2.1, "gap_is_direct": true, "least_direct_gap_eV": 2.1, "density_g_per_cm3": 1.9, "volume_Å3_per_atom": 10.74, "magnetic_order": "none", "covalent_groups_of_non_metals_per_formula_unit": {"C12H15AsSi": 1, "CO": 3}, "dimensions_of_bonding": 0, "is_polar": false, "nearest_neighbours_Å": {"H–C": 1.08, "C–O": 1.16, "C–C": 1.37, "Si–C": 1.86, "C–As": 1.88, "Mo–C": 1.93}, "neighbours": {"Mo": "8 C (3 at 1.93 to 1.97 and 5 at 2.38 to 2.56 Å) and 1 As at 2.67 Å", "H1, H2, H3, H4, H5, H6, H7, H8, H9, H10, H11, H12, H13, H14 and H15": "1 C at 1.08 to 1.09 Å", "Si": "4 C (1 at 1.86, 2 at 1.87 and 1 at 1.89 Å) [SiC₄ tetrahedron, angles 106 to 112°]", "C1, C8 and C15": "3 H at 1.09 Å and 1 Si at 1.86 to 1.87 Å", "C2, C3 and C4": "1 O at 1.16 to 1.17 Å and 1 Mo at 1.93 to 1.97 Å (O–C–Mo 176 to 179°)", "C5, C6, C10 and C12": "1 H at 1.08 to 1.09 Å and 2 C at 1.37 to 1.42 Å (C–C–C 120 to 121°)", "C7": "2 C at 1.41 and 1.43 Å (119° apart), 1 As at 1.93 Å and 1 Mo at 2.56 Å", "C9": "1 C at 1.42 Å, 1 As at 1.88 Å, 1 Si at 1.89 Å and 1 Mo at 2.41 Å", "C11": "3 C (1 at 1.42, 1 at 1.43 and 1 at 1.44 Å) and 1 Mo at 2.51 Å", "C13 and C14": "1 H at 1.08 to 1.09 Å, 2 C at 1.40 to 1.44 Å (C–C–C 125 to 126°) and 1 Mo at 2.38 to 2.39 Å", "As": "2 C at 1.88 and 1.93 Å (98° apart) and 1 Mo at 2.67 Å", "O1, O2 and O3": "1 C at 1.16 to 1.17 Å"}, "shortest_distances_of_other_pairs_Å": {"Mo–Si": 3.89}, "lowest_mixture_of_other_formulas": [{"formula": "CH4", "space_group": "I-43m", "share_of_atoms": 0.521, "formation_energy_eV_per_atom": -0.258, "structure_is_from": "the Materials Project"}, {"formula": "C", "share_of_atoms": 0.312}, {"formula": "SiO2", "space_group": "P3_221", "share_of_atoms": 0.083, "formation_energy_eV_per_atom": -3.055, "structure_is_from": "the Materials Project"}, {"formula": "MoAs2", "space_group": "C2/m", "share_of_atoms": 0.042, "formation_energy_eV_per_atom": -0.296, "structure_is_from": "the Materials Project"}, {"formula": "MoO2", "space_group": "P2_1/c", "share_of_atoms": 0.042, "formation_energy_eV_per_atom": -2.156, "structure_is_from": "the Materials Project"}], "energy_above_that_mixture_meV_per_atom": 317}, "measured": ["Measured at 158 K: a = 7.016 Å, b = 10.838 Å, c = 11.494 Å, α = 70.01°, β = 87.43° and γ = 83.70° (Ashe et al., Organometallics, 2001; COD 4077295). The relaxed volume is 5.3% smaller. In the measured cell, the relaxed fractional coordinates put every atom but H within 0.11 Å of its measured place, and every H within 0.30 Å. A measured place of H is often rough, above all where it was found with X-rays, which hardly see H and put it too near the atom that it is bonded to."], "notes_on_the_results": {"notes": ["DFT reaches this structure both by itself and after a learned potential has taken the relaxation's first steps. No distortion of lower symmetry was looked for, except any that an order of spins or orbitals brings, so the crystal may be unstable against one.", "Its volume ends 5% smaller than in the measured structure from which it began. The calculation leaves out thermal and zero-point expansion.", "The strongest bonds, judged by their lengths, form separate MoH₁₅SiC₁₅AsO₃ groups, and the shortest contact between those is H–H at 2.24 Å. Between atoms other than H it is As–O at 3.14 Å.", "The formation energy is relative to bcc Mo, H₂ molecules, diamond Si, graphite, grey As and O₂ molecules.", "No moments survive from a start with parallel spins.", "The band gap is direct, at the zone-boundary point k = (0.5, 0, 0). Here k is in the reciprocal axes of the conventional cell."]}, "run_times": {"relaxation_and_ground_state": ["The learned potential PET-MAD, first guess at the structure, which DFT may not use (72 atoms): 60 s on 4 vCPUs (AMD EPYC).", "r²SCAN+rVV10 single point, 2 runs (72 atoms, 12 k-points, spin-polarised): 31 to 34 s each on 16 vCPUs (Intel Xeon).", "r²SCAN+rVV10 relaxation, 3 runs (72 atoms): from 52 s (12 k-points, 12 steps) to 1.8 min (12 k-points, 13 steps) on 16 vCPUs (Intel Xeon), summing to 3.6 min.", "r²SCAN+rVV10 single point with band energies, 2 runs (72 atoms, 12 k-points): 55 s (bands at 39 k-points) and 59 s (bands at 70 k-points) on 16 vCPUs (Intel Xeon).", "Together these used 1.8 vCPU-hours."]}}